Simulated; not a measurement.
{"formula": "Cu3Mn(SeO3)4", "space_group": "P-1", "property": "orbital make-up of the electronic states", "method": {"name": "r²SCAN+U (U = 3 eV on Cu and 1.7 eV on Mn), with Löwdin's projections of the states", "program": "our DFT code", "known_error": "In our tests on eleven compounds of Cr to Ni, VASP's U, which acts on other orbitals than our DFT code's, gave the d states 1 to 9 points more of the valence edge, in one made the lowest empty state another band's, and moved the d states' centre up by up to 0.4 eV and the anion's p down by up to 0.6 in the five where those were compared, while another choice of orbitals often changes a share by 10 to 60% of itself."}, "notes": ["Our DFT code projects the states on free atoms' orbitals, made orthogonal by Löwdin's method, and our own script averages over energy, so counts and shares are approximate.", "A shell's centre is the mean energy of the middle 80% of its filled states, over all its element's atoms, and its marks are the means around their 10% and 90% points. Its count includes its share of the bonds, so a formally empty shell has one too.", "What a shell has below the lowest energy that is counted, as in the 2s bands of N, O and F, is left out, so its count can be short.", "Energies are from the valence-band top, and states are counted down to −12 eV. A shell may have gaps between its marks, so its centre is a mean and needn't be a level. Weight in a distant band can pull a mark far out, and the centre too.", "The U lowers the filled states of the shell that it acts on and raises the empty ones, so these figures depend on its size.", "The shares of the highest filled and the lowest empty state are means over any states that are degenerate with them. Those within 0.3 eV can differ, since a flatter band nearby can outweigh that state.", "The rest of the states lies in shells that aren't named, such as most elements' outer s, or in no orbital, as between the atoms. Most metals' empty p shells aren't projected on, so their neighbours' counts and shares take in part of that weight.", "These states are calculated without spin–orbit coupling, which would split Se 4p.", "The remaining notes are on the crystal's structure and ground state.", "In our tests on ten oxides and oxychlorides of divalent Cu, the gap in r²SCAN with a U missed measured ones by 0.4 eV on average, and was from 1.0 too narrow to 0.4 too wide.", "r²SCAN+U can choose the wrong magnetic order, or give one to a crystal that really has none.", "Where Cu is beyond divalent, the gap and the moments can be false: r²SCAN with a U gave both to LaCuO₃, whose films are paramagnetic metals (Wang et al., arXiv:2504.07369, 2025)."], "caution": "The crystal's structure or ground state is in some doubt; see the notes after the results.", "values": {"filled_shells": {"Cu 3d": {"electrons_per_atom": 9.2, "centre_eV": -4.45, "lower_mark_eV": -6.4, "upper_mark_eV": -2.6}, "Mn 3d": {"electrons_per_atom": 5.1, "centre_eV": -2.8, "lower_mark_eV": -5.1, "upper_mark_eV": -0.8}, "Se 4p": {"electrons_per_atom": 2.0, "centre_eV": -5.97, "lower_mark_eV": -7.7, "upper_mark_eV": -2.2}, "O 2p": {"electrons_per_atom": 4.8, "centre_eV": -4.05, "lower_mark_eV": -7.3, "upper_mark_eV": -1.7}}, "shares_within_0.3_eV_of_the_valence_band_top_percent": {"Mn 3d": 44, "O 2p": 41, "Se 4p": 5, "Cu 3d": 2, "the rest": 9}, "shares_within_0.3_eV_of_the_conduction_band_bottom_percent": {"Cu 3d": 64, "O 2p": 23, "Se 4p": 4, "the rest": 9}, "shares_of_the_highest_filled_state_percent": {"O 2p": 45, "Mn 3d": 42, "Se 4p": 4, "the rest": 8}, "shares_of_the_lowest_empty_state_percent": {"Cu 3d": 67, "O 2p": 16, "Se 4p": 4, "the rest": 12}, "other_spins_edge_below_the_valence_band_top_eV": 1.04, "other_spins_edge_above_the_conduction_band_bottom_eV": 2.72, "top_and_bottom_have_opposite_spins": false}, "structure": {"cell": {"a": 5.265, "b": 6.032, "c": 7.455, "alpha": 90.17, "beta": 91.31, "gamma": 91.31}, "sites": [["Cu", "1a", 0, 0, 0], ["Cu", "1b", 0, 0, 0.5], ["Cu", "1e", 0.5, 0.5, 0], ["Mn", "1h", 0.5, 0.5, 0.5], ["Se", "2i", 0.0059, 0.4578, 0.2432], ["Se", "2i", 0.4979, 0.0365, 0.7541], ["O", "2i", 0.1007, 0.2954, 0.0697], ["O", "2i", 0.1085, 0.3028, 0.4244], ["O", "2i", 0.167, 0.0692, 0.7464], ["O", "2i", 0.3212, 0.5723, 0.7584], ["O", "2i", 0.3937, 0.8088, 0.4198], ["O", "2i", 0.4055, 0.796, 0.0707]], "relaxed_in": "r²SCAN+U (U = 3 eV on Cu and 1.7 eV on Mn)", "starting_structure": "a calculated one from the Materials Project"}, "ground_state": {"method": "r²SCAN+U", "program": "our DFT code", "energy_above_hull_meV_per_atom": 26, "magnetic_order": "ferrimagnetic"}, "notes_on_the_results": {"notes": ["The remaining notes are on the crystal's structure and ground state.", "The electrons with a U may settle in several states, and this is the lowest that a search found in this cell."]}, "run_times": {"this_property": ["Our DFT code, r²SCAN+U single point with density of states (20 atoms, 120 k-points, 792-point k-mesh for the density of states, spin-polarised): 4.2 min on 16 vCPUs (Intel Xeon)."]}}